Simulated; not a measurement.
{"formula": "CaVO3", "space_group": "C2/m", "property": "surface energy and work function", "of": {"face": "(1 1 0)", "terminations": ["half a plane of O, with V at 0.79 Å beneath it as cut", "half a plane of O, with Ca at 0.34 Å beneath it as cut"]}, "method": {"name": "r²SCAN on a slab", "program": "dft", "known_error": "In our r²SCAN tests on four faces of Fe and Ni, work functions were 0.25 to 1.0 eV too low, and Fe's mean surface energy matched measurement; other magnets' are untested."}, "notes": ["The slab was started in the crystal's magnetic order, and no other was tried at the face.", "The surface stress is rough: in our test on one face of a metal, it went from 0.8 to 1.9 N/m with the mesh and the thickness.", "The moments are sizes, for each element's outermost atoms, however deep those lie. Each is within a sphere whose radius is about 0.4 of its atom's shortest bond, so a change in that bond at the face changes the value by that alone.", "The cut leaves half of one plane on each side, and a face that ends in a whole plane can have very different values.", "The cut breaks 26.5 Ca–O (2.34 to 2.89 Å) and 12.2 V–O (1.89 to 1.92 Å) bonds per nm², for the two new faces together.", "The slab's two sides differ, so its energy and stress are their means, and any pair of numbers is in the order of the terminations.", "The slab's atoms weren't shaken in DFT, so any distortion that orders the orbitals at the face may have been missed. In our tests with a U on six faces whose ions have a choice of orbitals, shaking lowered two surface energies, by 12 and 23%.", "The slab is bare and stoichiometric. A learned potential (PET-OMat) chose its cut and starting positions, from which r²SCAN relaxed it, with its middle held. A reconstruction may have been missed, and no other thickness was tried.", "The remaining notes are on the crystal's structure and ground state.", "Without a U, r²SCAN can turn an insulating oxide or halide with moments into a metal.", "r²SCAN can give a metal moments that are too large, or that the real one lacks, and can choose the wrong order."], "caution": "Some of these results are doubtful; see the notes after them.", "structure": {"cell": {"a": 7.541, "b": 7.474, "c": 5.333, "beta": 134.71}, "sites": [["Ca", "4i", 0.2419, 0, 0.4929], ["V", "4e", 0.25, 0.25, 0], ["O", "4g", 0, 0.21, 0], ["O", "4h", 0, 0.214, 0.5], ["O", "4i", 0.3212, 0, 0.0666]], "relaxed_in": "r²SCAN", "starting_structure": "a calculated one from the Alexandria database", "slab": {"atoms": 60, "thickness_A": 13.1, "surface_cell": {"a": 5.31, "b": 9.24, "gamma": 89.9}}}, "values": {"mean_surface_energy_J_per_m2": 1.37, "work_function_eV": [4.6, 3.38], "mean_tensile_surface_stress_averaged_over_directions_N_per_m": -1.9, "outer_atoms_move_out_from_slab_middle_A": [{"O": 0.56}, {"O": -0.04}], "moment_within_spheres_of_topmost_atoms_μB": [{"V": {"least": 0.11, "greatest": 1.07}}, {"V": 0.02}], "their_moment_within_spheres_in_the_crystal_μB": [{"V": 0.8}, {"V": 0.82}]}, "ground_state": {"method": "r²SCAN", "program": "dft", "energy_above_hull_meV_per_atom": 7, "magnetic_order": "ferromagnetic"}, "notes_on_the_results": {"notes": ["Relaxing moves O atoms by up to 1.5 Å, so the values are of a face that has rearranged, and may no longer end as it was cut.", "In r²SCAN+U (U = 1 eV on V) the crystal has a gap of 0.21 eV. Here it's relaxed and cut without the U, which our slabs keep only for closed shells, or for magnets with a clear gap. The slab's d or f electrons may still have settled in other orbitals than the crystal's, which isn't checked directly.", "Another cut of this face gives 1.24 J/m², as the mean of its two sides.", "Another cut of this face gives 1.28 J/m², as the mean of its two sides.", "The remaining notes are on the crystal's structure and ground state.", "The crystal's structure is within 0.1 Å of space group Imma.", "The crystal's relaxation began in space group P-1 with 10 atoms in the primitive cell, and ended within 0.03 Å of the higher symmetry of space group C2/m.", "The crystal lies 7 meV per atom above another structure of this formula, one from the Materials Project in space group Pnma."]}, "run_times": {"this_property": ["The learned potential PET-OMat, first guess at the structure, which DFT may not use (10 atoms): 8 s on 4 vCPUs (AMD EPYC).", "The learned potential PET-OMat, screening and relaxations of candidate slabs, 3 runs (at most 96 atoms): from 3.1 min (1 face) to 4.5 min (12 faces) on 16 vCPUs (AMD EPYC), summing to 12 min.", "r²SCAN relaxation in a fixed cell, 6 runs (spin-polarised, cell with vacuum): from 2.6 min (30 atoms, 49 k-points, 9 steps) to 7.8 min (60 atoms, 28 k-points, 13 steps) on 16 vCPUs (AMD EPYC), summing to 33 min.", "r²SCAN single point, 11 runs (spin-polarised): from 64 s (10 atoms, 1,815 k-points) to 8.3 min (60 atoms, 66 k-points, cell with vacuum) on 16 vCPUs (AMD EPYC), summing to 41 min.", "Together these used 23 vCPU-hours.", "These runs were for 6 cuts of its faces together."]}}